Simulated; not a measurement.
{"formula": "Ca2GaGe", "space_group": "Amm2", "property": "relaxed structure and formation energy", "method": {"name": "r²SCAN", "program": "dft", "known_error": "On alloys and other crystals with few anions or none in our tests, it missed measured formation enthalpies by 0.05 eV per atom and volumes by 1.5% on average. Its competing phases and elements may have used one too. Put on one zero, their energies agreed within 0.13 meV per atom in nine of ten, but about one magnetic run in fifty ended in another state."}, "notes": ["A learned potential took the relaxation's first steps, and DFT finished it. No distortion of lower symmetry was looked for, except any that an order of spins or orbitals brings, so the crystal may be unstable against one.", "The hull is built from a list of measured and predicted phases of these elements, in the same method. Most of those were relaxed by a learned potential and then loosely by DFT, which in a few left the potential's cell as it was.", "The states at the Fermi level are averaged over about 0.1 eV.", "A label such as Ca1 counts that element's sites, in the structure's order.", "The formation energy is relative to fcc Ca, α-Ga and diamond Ge.", "Our list of phases has no other structure of this formula, so none was compared."], "values": {"formation_energy_eV_per_atom": -0.7, "energy_above_hull_meV_per_atom": 0, "cohesive_energy_eV_per_atom": 3.42, "band_gap_eV": 0.0, "states_at_fermi_level_per_eV_per_atom": 0.26, "unenhanced_sommerfeld_coefficient_mJ_per_K2_per_mol_of_atoms": 0.61, "density_g_per_cm3": 3.64, "volume_Å3_per_atom": 25.35, "magnetic_order": "none", "dimensions_of_bonding": 3, "is_polar": true, "nearest_neighbours_Å": {"Ga–Ge": 2.59, "Ca–Ge": 3.12, "Ca–Ga": 3.13}, "neighbours": {"Ca1": "4 Ge at 3.12 Å, 3 Ga (2 at 3.20 and 1 at 3.22 Å) and 6 Ca (2 at 3.71 and 4 at 3.89 Å)", "Ca2": "4 Ga at 3.13 Å, 3 Ge (1 at 3.18 and 2 at 3.23 Å) and 6 Ca (2 at 3.71 and 4 at 3.89 Å)", "Ga": "2 Ge at 2.59 Å (106° apart) and 7 Ca (4 at 3.13, 2 at 3.20 and 1 at 3.22 Å)", "Ge": "2 Ga at 2.59 Å (106° apart) and 7 Ca (4 at 3.12, 1 at 3.18 and 2 at 3.23 Å)"}, "lowest_mixture_of_other_formulas": [{"formula": "Ca3Ga2Ge2", "space_group": "Immm", "share_of_atoms": 0.438, "formation_energy_eV_per_atom": -0.706, "structure_is_by_analogy": true}, {"formula": "Ca2Ge", "space_group": "Pnma", "share_of_atoms": 0.375, "formation_energy_eV_per_atom": -0.723, "structure_is_from": "the Materials Project"}, {"formula": "CaGa2", "space_group": "P6_3/mmc", "share_of_atoms": 0.188, "formation_energy_eV_per_atom": -0.601, "structure_is_from": "the Materials Project"}], "energy_above_that_mixture_meV_per_atom": -7}, "structure": {"cell": {"a": 4.132, "b": 4.445, "c": 11.043}, "sites": [["Ca", "2a", 0, 0, 0], ["Ca", "2b", 0.5, 0, 0.2793], ["Ga", "2a", 0, 0, 0.7082], ["Ge", "2b", 0.5, 0, 0.5674]], "relaxed_in": "r²SCAN", "before_relaxation": {"source": "a calculated one, made by putting other elements into a structure from the Materials Project or the Crystallography Open Database and relaxing it with the learned potential PET-OMat", "space_group": "Amm2", "cell": {"a": 4.168, "b": 4.487, "c": 11.113}, "sites": [["Ca", "2a", 0, 0, 0], ["Ca", "2b", 0.5, 0, 0.2791], ["Ga", "2a", 0, 0, 0.71], ["Ge", "2b", 0.5, 0, 0.5683]]}}, "notes_on_the_results": {"notes": ["The relaxed crystal is itself among the listed phases, one built by analogy with a form of Ca₂GaSi.", "No moments survive from a start with parallel spins."]}, "run_times": {"relaxation_and_ground_state": ["The learned potential PET-MAD, first guess at the structure, which DFT may not use (4 atoms): 10 s on 4 vCPUs (AMD EPYC).", "r²SCAN single point, 3 runs (4 atoms): from 9 s (336 k-points, light settings) to 14 s (336 k-points, spin-polarised, light settings) on 4 vCPUs (AMD EPYC), summing to 35 s.", "r²SCAN relaxation (4 atoms, 420 k-points, 5 steps): 18 s on 4 vCPUs (AMD EPYC).", "r²SCAN relaxation (4 atoms, 2,048 k-points, 5 steps): 34 s on 16 vCPUs (AMD EPYC).", "r²SCAN single point with band energies (4 atoms, 448 k-points, bands at 347 k-points): 29 s on 4 vCPUs (AMD EPYC).", "Together these used 15 vCPU-minutes."]}}